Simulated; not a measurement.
{"formula": "Ca6Pd2Sn", "space_group": "Immm", "property": "relaxed structure and formation energy", "method": {"name": "r²SCAN", "program": "dft", "known_error": "On alloys and other crystals with few anions or none in our tests, it missed measured formation enthalpies by 0.05 eV per atom and volumes by 1.5% on average. Its competing phases and elements may have used any of our builds. Put on one zero, their energies agreed within 0.13 meV per atom in nine of ten, but about one magnetic run in fifty ended in another state."}, "notes": ["A learned potential took the relaxation's first steps, and DFT finished it. No distortion of lower symmetry was looked for, except any that an order of spins or orbitals brings, so the crystal may be unstable against one.", "The values with spin–orbit coupling rest on a further run, with no atom moved. All the others leave it out.", "The hull is built from a list of measured and predicted phases of these elements, in the same method. Most of those were relaxed by a learned potential and then loosely by DFT, which in a few left the potential's cell as it was.", "In our tests the cohesive energies of 22 transition metals missed by 0.4 eV per atom on average, and a compound carries its elements' errors in proportion.", "The states at the Fermi level are averaged over about 0.1 eV.", "A label such as Ca1 counts that element's sites, in the structure's order.", "The formation energy is relative to fcc Ca, fcc Pd (ferromagnetic in r²SCAN, unlike the real metal; the moments lower that metal by about 10 meV per Pd atom) and grey Sn.", "Our list of phases has no other structure of this formula, so none was compared.", "r²SCAN puts grey tin, the reference for Sn, about 0.1 eV per atom too far below white tin, the metal (against the real difference in Mehl et al., arXiv:2010.07168). So a metal's formation energy can be about 0.1 eV too high for each Sn atom, as our fit to measured intermetallics also finds, with a wide scatter. That changes its energy above the hull only where elemental Sn is a competing phase."], "values": {"formation_energy_eV_per_atom": -0.573, "energy_above_hull_meV_per_atom": 44, "cohesive_energy_eV_per_atom": 3.24, "band_gap_eV": 0.0, "states_at_fermi_level_per_eV_per_atom": 0.42, "unenhanced_sommerfeld_coefficient_mJ_per_K2_per_mol_of_atoms": 0.98, "density_g_per_cm3": 3.65, "volume_Å3_per_atom": 28.95, "magnetic_order": "none", "formation_energy_with_spin_orbit_eV_per_atom": -0.571, "band_gap_with_spin_orbit_eV": 0.0, "states_at_fermi_level_with_spin_orbit_per_eV_per_atom": 0.42, "dimensions_of_bonding": 3, "is_polar": false, "nearest_neighbours_Å": {"Pd–Pd": 2.76, "Ca–Pd": 2.9, "Ca–Sn": 3.27}, "neighbours": {"Ca1": "2 Pd at 2.97 and 3.32 Å, 2 Sn at 3.27 and 3.44 Å and 8 Ca at 3.60 to 3.82 Å", "Ca2": "3 Pd (1 at 2.90 and 2 at 3.03 Å), 1 Sn at 3.50 Å and 8 Ca at 3.60 to 3.78 Å", "Ca3": "3 Pd (2 at 3.05 and 1 at 3.22 Å), 2 Sn at 3.31 and 3.79 Å and 7 Ca at 3.57 to 3.82 Å", "Pd1": "8 Ca (2 at 2.97, 4 at 3.03 and 2 at 3.22 Å), 1 Pd at 3.13 Å and 1 Sn at 3.40 Å", "Pd2": "1 Pd at 2.76 Å and 8 Ca (2 at 2.90, 4 at 3.05 and 2 at 3.32 Å)", "Sn1": "12 Ca (4 at 3.44, 4 at 3.50 and 4 at 3.79 Å) [icosahedron]", "Sn2": "8 Ca (4 at 3.27 and 4 at 3.31 Å) and 2 Pd at 3.40 Å"}, "lowest_mixture_of_other_formulas": [{"formula": "Ca7Pd3", "space_group": "Pnma", "share_of_atoms": 0.444, "formation_energy_eV_per_atom": -0.503, "structure_is_by_analogy": true}, {"formula": "Ca2Sn", "space_group": "Pnma", "share_of_atoms": 0.333, "formation_energy_eV_per_atom": -0.766, "structure_is_from": "the Materials Project"}, {"formula": "Ca3Pd2", "space_group": "R-3", "share_of_atoms": 0.222, "formation_energy_eV_per_atom": -0.621, "structure_is_from": "the Materials Project"}], "energy_above_that_mixture_meV_per_atom": 44}, "structure": {"cell": {"a": 9.688, "b": 9.923, "c": 10.842}, "sites": [["Ca", "8l", 0, 0.3012, 0.2401], ["Ca", "8m", 0.1912, 0, 0.167], ["Ca", "8n", 0.2877, 0.3203, 0], ["Pd", "4g", 0, 0.1575, 0], ["Pd", "4i", 0, 0, 0.3726], ["Sn", "2b", 0, 0.5, 0.5], ["Sn", "2d", 0.5, 0, 0.5]], "relaxed_in": "r²SCAN", "before_relaxation": {"source": "a calculated one from the Alexandria database", "space_group": "Immm", "cell": {"a": 9.731, "b": 9.87, "c": 10.935}, "sites": [["Ca", "8l", 0, 0.3015, 0.2417], ["Ca", "8m", 0.1916, 0, 0.1662], ["Ca", "8n", 0.2886, 0.3198, 0], ["Pd", "4g", 0, 0.1628, 0], ["Pd", "4i", 0, 0, 0.3708], ["Sn", "2b", 0, 0.5, 0.5], ["Sn", "2d", 0.5, 0, 0.5]]}}, "notes_on_the_results": {"notes": ["The relaxed crystal is itself among the listed phases, one from Alexandria.", "No moments survive from a start with parallel spins."]}, "run_times": {"relaxation_and_ground_state": ["The learned potential PET-MAD, first guess at the structure, which DFT may not use (18 atoms): 12 s on 4 vCPUs (Intel Xeon).", "r²SCAN single point, 2 runs (18 atoms): 21 s (72 k-points, light settings) and 35 s (3×3×3 k-mesh, spin-polarised) on 4 vCPUs (Intel Xeon).", "r²SCAN single point, 2 runs (18 atoms): 13 s (192 k-points) and 30 s (72 k-points, spin-polarised, light settings) on 16 vCPUs.", "r²SCAN relaxation (18 atoms, 72 k-points, 6 steps): 21 s on 16 vCPUs (AMD EPYC).", "r²SCAN single point with band energies (18 atoms, 96 k-points, bands at 90 k-points): 29 s on 16 vCPUs (Intel Xeon).", "r²SCAN single point with density of states (18 atoms, 45 k-points, 360-point k-mesh for the density of states): 20 s on 16 vCPUs (AMD EPYC).", "r²SCAN+SOC single point with density of states (18 atoms, 45 k-points, 360-point k-mesh for the density of states): 48 s on 16 vCPUs (AMD EPYC).", "Together these used 47 vCPU-minutes."]}}